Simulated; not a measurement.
{"formula": "Ni7GeSi2", "space_group": "I4/mmm", "property": "orbital make-up of the electronic states", "method": {"name": "r²SCAN, with Löwdin's projections of the states", "program": "our DFT code", "known_error": "In our tests on 61 crystals, our DFT code and VASP agreed within 0.05 eV on a centre and 1 point on a share nine times in ten, but another choice of orbitals often changes a share by 10 to 60% of itself, and typically moves a centre by 0.1 eV, or by 0.3 for an early metal's d and 0.7 for a metal's p."}, "notes": ["Our DFT code projects the states on free atoms' orbitals, made orthogonal by Löwdin's method, and our own script averages over energy, so counts and shares are approximate.", "A shell's centre is the mean energy of the middle 80% of its filled states, over all its element's atoms, and its marks are the means around their 10% and 90% points. Its count includes its share of the bonds, so a formally empty shell has one too.", "Energies are from the Fermi level, and states are counted down to −12 eV, or −17 for Ge 4s, Ge 4p and Si 3p. A shell may have gaps between its marks, so its centre is a mean and needn't be a level. Weight in a distant band can pull a mark far out, and the centre too.", "Densities of states are of both spins, and are converged to about 5%, except beside narrow peaks and in dips. Those at the Fermi level are averaged over about 0.1 eV, so beside a steep edge they take in its tail.", "The rest of the states lies in shells that aren't named, such as most elements' outer s, or in no orbital, as between the atoms. Most metals' empty p shells aren't projected on, so their neighbours' counts and shares take in part of that weight."], "structure": {"cell": {"a": 3.647, "c": 17.551}, "sites": [["Ni", "2a", 0, 0, 0], ["Ni", "4d", 0, 0.5, 0.25], ["Ni", "8g", 0, 0.5, 0.0965], ["Ge", "2b", 0, 0, 0.5], ["Si", "4e", 0, 0, 0.1721]], "relaxed_in": "r²SCAN", "starting_structure": "a calculated one from the Alexandria database"}, "values": {"filled_shells": {"Ni 3d": {"electrons_per_atom": 8.9, "centre_eV": -2.27, "lower_mark_eV": -4.2, "upper_mark_eV": -0.9}, "Ge 4s": {"electrons_per_atom": 1.5, "centre_eV": -10.02, "lower_mark_eV": -11.7, "upper_mark_eV": -4.8}, "Ge 4p": {"electrons_per_atom": 3.2, "centre_eV": -4.79, "lower_mark_eV": -7.0, "upper_mark_eV": -2.0}, "Si 3p": {"electrons_per_atom": 3.2, "centre_eV": -4.53, "lower_mark_eV": -6.5, "upper_mark_eV": -1.7}}, "states_at_the_fermi_level_per_eV_per_atom": 0.42, "mean_states_per_eV_per_atom_in_ranges_from_the_fermi_level": {"−1.5 to 0 eV": 1.21, "−0.3 to 0 eV": 0.41, "0 to 0.3 eV": 0.46, "0 to 1.5 eV": 0.44}, "shares_at_the_fermi_level_percent": {"Ni 3d": 68, "Si 3p": 13, "Ge 4p": 7, "Ge 4s": 1, "the rest": 13}, "states_at_the_fermi_level_per_eV_per_atom_of_its_element": {"Ni 3d": 0.4, "Ge 4s": 0.026, "Ge 4p": 0.28, "Si 3p": 0.26}}, "ground_state": {"method": "r²SCAN", "program": "our DFT code", "energy_above_hull_meV_per_atom": 83, "magnetic_order": "none"}, "notes_on_the_results": {"notes": ["Within 1.5 eV of the Fermi level the density of states, per eV and atom and averaged over about 0.1 eV, is highest (2.31) at −1.35 eV. Within 1.5 eV of the Fermi level it is lowest (0.35) at the upper end of that range."]}, "run_times": {"this_property": ["Our DFT code, r²SCAN single point with density of states (10 atoms, 10×10×10 k-mesh, 18×18×18 k-mesh for the density of states): 49 s on 16 vCPUs (Intel Xeon)."]}}